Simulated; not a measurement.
{"formula": "GaGe2Bi", "space_group": "I-42d", "property": "plasma frequency and Fermi velocity", "method": {"name": "r²SCAN+rVV10", "program": "The DFT code and BoltzTraP2 26.3.1", "known_error": "In our tests on 28 metals, its plasma frequencies missed the measured ones by 13% in the median and were mostly too high, most of all in the magnets Fe and FeSn, at 1.7 and 2.6 times the measured."}, "notes": ["BoltzTraP2 interpolated the bands from 1590 irreducible k-points. The sums over the Fermi surface are at 300 K, without spin–orbit coupling. The plasma frequency is Drude's, unscreened. All electrons are taken to have one mean free path λ, which isn't calculated. Correlations that make electrons heavier are left out."], "values": {"plasma_frequency_eV": 1.52, "rms_fermi_velocity_1e5_m_per_s": 5.64, "resistivity_times_mean_free_path_1e-16_ohm_m2": 127, "lowest_plasma_frequency_eV": 1.49, "highest_plasma_frequency_eV": 1.53, "resistivity_times_mean_free_path_along_best_axis_1e-16_ohm_m2": 125, "resistivity_times_mean_free_path_along_worst_axis_1e-16_ohm_m2": 130}, "structure": {"cell": {"a": 5.995, "c": 12.063}, "sites": [["Ga", "4a", 0, 0, 0], ["Ge", "8d", 0.2083, 0.25, 0.125], ["Bi", "4b", 0, 0, 0.5]], "relaxed_in": "r²SCAN+rVV10", "starting_structure": "a calculated one from the Alexandria database"}, "ground_state": {"method": "r²SCAN+rVV10", "program": "dft", "energy_above_hull_meV_per_atom": 108, "magnetic_order": "none"}, "notes_on_the_results": {"notes": ["The plasma frequency is 1.53 eV in the ab plane and 1.49 along c, with a root mean square of 1.52. On their own k-mesh, these sums have 0.075 states per eV and atom at the Fermi level.", "The resistivity times λ is 125 × 10⁻¹⁶ Ω m² in the ab plane and 130 along c, with a harmonic mean of 127."]}, "run_times": {"this_property": ["r²SCAN+rVV10 single point with band energies (8 atoms, 200 k-points, bands at 46 k-points): 23 s on 4 vCPUs (AMD EPYC).", "r²SCAN+rVV10 single point with band energies, 8 runs (8 atoms, 200 k-points): from 17 s (bands at 320 k-points) to 85 s (bands at 1,590 k-points) on 16 vCPUs (AMD EPYC), summing to 4.2 min.", "BoltzTraP2, band interpolation and Boltzmann transport, 5 runs (8 atoms, 4 bands): from 3 s (46 irreducible k-points) to 15 s (1,590 irreducible k-points) on 4 vCPUs (AMD EPYC), summing to 31 s.", "Together these used 70 vCPU-minutes."]}}